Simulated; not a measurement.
{"formula": "MgAg6Au", "space_group": "P4/mmm", "property": "Mössbauer parameters", "of": {"nucleus": "197Au"}, "method": {"name": "r²SCAN", "program": "dft", "known_error": "Those of linear gold(I) were 11 to 38% too small, and those of square-planar gold(III) up to 1.9 mm/s off, most of all where the measured one is near zero."}, "notes": ["Spin–orbit coupling is left out, which can move the gradients at and beside Au. In our tests it moved some heavy elements' by next to nothing, and Bi's in Bi₂Se₃ by over half."], "structure": {"cell": {"a": 5.862, "c": 4.046}, "sites": [["Mg", "1a", 0, 0, 0], ["Ag", "2f", 0, 0.5, 0], ["Ag", "4k", 0.2487, 0.2487, 0.5], ["Au", "1c", 0.5, 0.5, 0]], "relaxed_in": "r²SCAN", "starting_structure": "a calculated one from the Alexandria database"}, "values": {"sites": {"Au": {"isomer_shift_mm_per_s": null, "quadrupole_splitting_mm_per_s": 0.47, "Vzz_1e21_V_per_m2": 4.45, "asymmetry": 0, "Vzz_axis": "along c"}}}, "ground_state": {"method": "r²SCAN", "program": "dft", "energy_above_hull_meV_per_atom": 64, "magnetic_order": "none"}, "notes_on_the_results": {"notes": ["The parameters are for atoms at rest. Velocities are for the γ ray of 77.3 keV. The splitting has the sign of eQVzz, for the ground level's tabulated quadrupole moment Q of +547 mb (Stone, IAEA, INDC(NDS)-0833, 2021).", "At Au the isomer shift comes out as +1.43 mm/s.", "By Löwdin's projections in the DFT code, Au's d orbitals hold 9.82 electrons, and dxy + dx²−y² − (dxz + dyz)/2 − dz² is 0.00, with z along the axis of Vzz. These counts move charge from anions to cations, so they compare only between sites with like neighbours, and to about 0.03 electron. A positive imbalance makes Vzz more positive, but uneven p orbitals, which aren't counted, often outweigh it.", "The isomer shift is against a source in Pt, from the density at the nucleus by a straight line that is fitted to the measured shifts of 12 sites. It misses those by nearly a fifth of their range, so the shift isn't given as a value."]}, "run_times": {"this_property": ["r²SCAN single point with electric field gradients (8 atoms, 2,744 k-points): 46 s on 4 vCPUs (Intel Xeon).", "r²SCAN single point with electric field gradients on a coarser k-mesh as a check (8 atoms, 1,408 k-points): 18 s on 4 vCPUs (Intel Xeon).", "r²SCAN single point (8 atoms, 648 k-points): 18 s on 4 vCPUs (AMD EPYC).", "Together these used 5.5 vCPU-minutes."]}}